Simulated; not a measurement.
{"formula": "LiYbFeF6", "space_group": "P-1", "property": "a calculation that gave no result", "of": {"calculation": "a Mössbauer calculation", "settings": {"element": "Fe"}}, "method": {"name": "a Mössbauer calculation, for the crystal as relaxed in r²SCAN+U (U = 2.5 eV on Fe)", "program": "dft"}, "notes": ["The remaining notes are on the crystal's structure and ground state.", "The crystal's structure is within 0.1 Å of space group P-31c.", "r²SCAN binds trivalent Yb too weakly, by about 0.6 eV for each Yb atom beyond its usual error, and divalent YbCl₂ by 0.4, in our tests against measurement. It also puts Yb's filled 4f levels too high, which narrows the gap of a compound of divalent Yb or closes it.", "Beside the open 4f shell of trivalent Ce, Eu or Yb, the gap in r²SCAN+U usually opens at the 4f levels, and was 4 to 8 times too narrow in our tests on five oxides.", "r²SCAN+U can choose the wrong magnetic order, or give one to a crystal that really has none.", "With a U, an order of the d orbitals can distort a crystal far more than it really does."], "caution": "The crystal's structure or ground state is in some doubt; see the notes after the results.", "structure": {"cell": {"a": 5.11, "b": 5.141, "c": 9.705, "alpha": 89.83, "beta": 89.95, "gamma": 60.33}, "sites": [["Li", "2i", 0.3353, 0.3293, 0.2502], ["Yb", "1a", 0, 0, 0], ["Yb", "1b", 0, 0, 0.5], ["Fe", "2i", 0.3344, 0.3324, 0.7504], ["F", "2i", 0.0023, 0.3422, 0.3665], ["F", "2i", 0.0035, 0.345, 0.8654], ["F", "2i", 0.3397, 0.0074, 0.134], ["F", "2i", 0.3437, 0.6584, 0.8664], ["F", "2i", 0.3455, 0.6584, 0.3647], ["F", "2i", 0.348, 0.9945, 0.6338]], "relaxed_in": "r²SCAN+U (U = 2.5 eV on Fe)", "starting_structure": "a guess, made by putting other elements into another crystal's structure, and relaxing or resizing it with learned potentials"}, "ground_state": {"method": "r²SCAN+U", "program": "dft", "energy_above_hull_meV_per_atom": 37, "magnetic_order": "antiferromagnetic", "kind_of_order_is_decided_in_this_method": false}, "notes_on_the_results": {"notes": ["The electrons did not reach self-consistency.", "The remaining notes are on the crystal's structure and ground state.", "The crystal's relaxation began in space group P-31c with 18 atoms in the primitive cell, and didn't keep that symmetry.", "One structure of this formula that might lie lower, LiYbFeF₆ (structure by analogy, a second form in space group P-31c, with 18 atoms in its primitive cell), went uncalculated, so the energy above the hull may be too low.", "The magnetic order is undecided, since the lowest states are too close to rank with confidence."]}, "run_times": {"this_calculation": ["r²SCAN single point (36 atoms, 24 k-points, spin-polarised): 17 min on 16 vCPUs (Intel Xeon).", "r²SCAN single point (36 atoms, 216 k-points, spin-polarised): 58 min on 32 vCPUs (Intel Xeon).", "r²SCAN single point, with its SCF unconverged (36 atoms, 216 k-points, spin-polarised): 33 min on 16 vCPUs (Intel Xeon).", "r²SCAN single point with electric field gradients, with its SCF unconverged, 6 runs (36 atoms, spin-polarised): from 23 min (128 k-points) to 67 min (224 k-points) on 16 vCPUs (Intel Xeon), summing to 4.5 h.", "r²SCAN single point with electric field gradients, with its SCF unconverged (36 atoms, 128 k-points, spin-polarised): 4.3 h on 32 vCPUs (AMD EPYC).", "r²SCAN single point with electric field gradients (36 atoms, 224 k-points, spin-polarised): 80 min on 32 vCPUs (AMD EPYC).", "Together these used 296 vCPU-hours."]}}